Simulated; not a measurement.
{"material": "amorphous Be₂Ga₂O₅ on 4H-SiC", "family": "amorphous insulators on GaN and silicon carbide", "design": {"channel": "4H-SiC", "host": "Be", "guest": "Ga", "share": 0.5, "nitrogen": 0}, "what": "one cell of amorphous Be₂Ga₂O₅", "formula": "Be30Ga30O75", "method": "Quenched from the melt with the learned potential PET-MAD, which also gave the vibrations, and relaxed with its cell in r²SCAN (our DFT code). The gap with vibrations is from one snapshot, so its difference from the gap at rest is noisy. A gap is at Γ. It passes over one filled level for every 20 anions, and up to as many empty ones that are spread over fewer than ten atoms. The optical permittivity is from r²SCAN in VASP.", "check_against_measurements": {"summary": "Barriers for holes were compared with 18 photoemission values from three groups, mostly of simple oxides on GaN. A change of insulator within one group's values was 0.63 eV off, against 1.03 eV for predicting no change, but among the metal oxides alone it was hardly better than predicting no change. Barriers for electrons failed the same check (1.6 eV off, no better than no change), and oxynitrides, the interface's own dipole and the other properties are unchecked.", "properties": {"barrier for holes": {"bar": "missed, with an error in a change of 0.63 eV, where 0.5 was allowed and predicting no change gives 1.03", "least_change_taken_as_resolved": "0.65 eV"}}, "failed": {"barrier for electrons": "an error in a change of 1.63 eV, against a bar of 0.50 and 1.60 for predicting no change"}}, "known_limit": "Against 12 measured cases on GaN and SiC, ten of this method's conduction edges were within about 0.8 eV, as often high as low. MgO's was about 3 eV too low, and that of an oxide of Al and Ti 1.5 eV too high. So a change in the barrier for electrons between insulators was no better than predicting none.", "caveats": ["By our own rule, a cell is partly crystallised if its cations' strongest Bragg peak is over half a perfect crystal's. Glassy ones have 0.15 to 0.4 of it, and some lie between.", "The hybrid's gaps of these glasses can miss those of real films by about 2 eV either way. Silica's is 9.9 eV against a measured 8.9 (Afanas'ev and Stesmans, 2000), and MgO's barriers on GaN are 2.3 eV for holes and 0.1 for electrons, against a measured 1.2 and 2.8 (Supardan and colleagues, 2019)."], "quench_ps": 15.0, "partly_crystallised": false, "density_g_cm3": 3.834, "optical_permittivity_zz": 2.948, "gap_ev": {"r2scan": 3.422, "hse06": 4.598, "dielectric_dependent_pbe0": 6.246, "dielectric_dependent_pbe0_with_vibrations": 6.152}, "cations": {"Be": {"anions_around": 3.5, "median_bond_angstrom": 1.593}, "Ga": {"anions_around": 4.267, "median_bond_angstrom": 1.867}}, "largest_force_left_ev_angstrom": 0.034, "structure_from_learned_potential": {"lattice_angstrom": [[11.562, 0.0, 0.0], [0.0, 11.562, 0.0], [0.0, 0.0, 11.562]], "sites_fractional": [["O", 0.5663, 0.3204, 0.1748], ["O", 0.1225, 0.9631, 0.0532], ["O", 0.2206, 0.0139, 0.642], ["Ga", 0.7288, 0.9288, 0.8352], ["O", 0.4014, 0.3433, 0.3871], ["Be", 0.9458, 0.1724, 0.5635], ["Be", 0.1281, 0.0251, 0.5165], ["O", 0.38, 0.3146, 0.9671], ["O", 0.9206, 0.2483, 0.678], ["O", 0.8785, 0.9144, 0.1325], ["O", 0.7928, 0.457, 0.4435], ["Be", 0.8388, 0.2018, 0.9721], ["Be", 0.0508, 0.6994, 0.2935], ["O", 0.0935, 0.1514, 0.8088], ["Be", 0.4233, 0.2966, 0.8307], ["Be", 0.12, 0.8243, 0.8249], ["O", 0.9926, 0.257, 0.4628], ["Be", 0.4573, 0.6396, 0.3298], ["O", 0.8104, 0.32, 0.0299], ["Ga", 0.7677, 0.6174, 0.8164], ["Be", 0.5514, 0.562, 0.6825], ["O", 0.799, 0.1187, 0.5516], ["Ga", 0.5176, 0.4494, 0.4504], ["O", 0.1876, 0.3609, 0.5461], ["O", 0.259, 0.8264, 0.8071], ["Be", 0.3352, 0.858, 0.9104], ["O", 0.7628, 0.667, 0.4544], ["O", 0.0358, 0.0998, 0.2526], ["Ga", 0.2982, 0.1758, 0.9582], ["O", 0.6076, 0.5906, 0.8005], ["O", 0.1569, 0.6398, 0.088], ["O", 0.7931, 0.6688, 0.9924], ["Be", 0.7384, 0.5383, 0.5429], ["O", 0.2988, 0.8297, 0.0398], ["Ga", 0.5121, 0.8716, 0.4875], ["O", 0.0569, 0.9142, 0.757], ["O", 0.3692, 0.1622, 0.814], ["Ga", 0.1477, 0.3127, 0.1589], ["Ga", 0.7075, 0.7851, 0.0619], ["Be", 0.0577, 0.4344, 0.9258], ["Ga", 0.6773, 0.3684, 0.9074], ["Ga", 0.2388, 0.5793, 0.2077], ["Ga", 0.2961, 0.4456, 0.9838], ["O", 0.2529, 0.4359, 0.1386], ["O", 0.6202, 0.3254, 0.4131], ["Be", 0.0541, 0.191, 0.9385], ["Ga", 0.5155, 0.9895, 0.0194], ["O", 0.4049, 0.5674, 0.4331], ["O", 0.3399, 0.3871, 0.752], ["O", 0.1609, 0.616, 0.3344], ["O", 0.755, 0.2002, 0.8638], ["O", 0.5521, 0.7131, 0.043], ["O", 0.4656, 0.0024, 0.4185], ["Be", 0.0102, 0.2494, 0.7721], ["O", 0.3826, 0.5585, 0.9087], ["Ga", 0.3476, 0.6415, 0.559], ["O", 0.6019, 0.4732, 0.0106], ["Be", 0.8481, 0.3499, 0.1676], ["O", 0.382, 0.7976, 0.5537], ["Be", 0.2476, 0.9824, 0.1027], ["Ga", 0.665, 0.6949, 0.3349], ["Ga", 0.5327, 0.5957, 0.9387], ["O", 0.9426, 0.6264, 0.2414], ["O", 0.6043, 0.5153, 0.5703], ["Ga", 0.8798, 0.5832, 0.1022], ["O", 0.2493, 0.9877, 0.248], ["O", 0.5627, 0.2897, 0.8303], ["Be", 0.6152, 0.1632, 0.8727], ["O", 0.1994, 0.6517, 0.6046], ["O", 0.0981, 0.8117, 0.2316], ["O", 0.3791, 0.6561, 0.2176], ["Be", 0.9511, 0.9464, 0.6807], ["Be", 0.1706, 0.1119, 0.305], ["O", 0.7957, 0.4599, 0.8535], ["O", 0.4895, 0.9112, 0.162], ["Be", 0.8327, 0.8742, 0.2465], ["Ga", 0.8028, 0.1467, 0.7166], ["O", 0.4217, 0.5868, 0.686], ["Ga", 0.4129, 0.0044, 0.2737], ["O", 0.801, 0.6052, 0.6541], ["Ga", 0.1099, 0.6161, 0.4873], ["O", 0.9951, 0.3404, 0.1942], ["Ga", 0.6293, 0.4635, 0.1672], ["O", 0.6163, 0.0441, 0.7961], ["Be", 0.0581, 0.3696, 0.5024], ["Be", 0.974, 0.8511, 0.4515], ["Be", 0.2884, 0.3405, 0.6379], ["O", 0.9463, 0.1325, 0.0028], ["O", 0.5244, 0.7565, 0.3708], ["O", 0.7342, 0.7775, 0.2195], ["O", 0.4781, 0.1397, 0.2211], ["Ga", 0.7886, 0.9711, 0.499], ["O", 0.0178, 0.059, 0.6021], ["O", 0.0813, 0.741, 0.9227], ["O", 0.9936, 0.7144, 0.4276], ["O", 0.3587, 0.2386, 0.5812], ["O", 0.6738, 0.9182, 0.9863], ["Be", 0.5013, 0.9808, 0.7843], ["Ga", 0.8954, 0.5709, 0.3911], ["O", 0.0137, 0.4921, 0.4766], ["Be", 0.1008, 0.0419, 0.722], ["Ga", 0.7771, 0.7579, 0.6094], ["O", 0.455, 0.9123, 0.8898], ["Be", 0.119, 0.6168, 0.962], ["Ga", 0.1296, 0.8001, 0.0711], ["O", 0.8619, 0.9118, 0.371], ["Ga", 0.4243, 0.771, 0.1216], ["O", 0.8083, 0.2748, 0.2833], ["Ga", 0.9859, 0.0246, 0.1144], ["O", 0.0985, 0.9147, 0.4372], ["O", 0.6651, 0.8739, 0.5465], ["O", 0.3446, 0.0541, 0.0436], ["O", 0.8478, 0.0008, 0.7604], ["O", 0.9947, 0.326, 0.8834], ["O", 0.4397, 0.977, 0.6683], ["O", 0.1966, 0.1131, 0.4388], ["O", 0.7866, 0.4771, 0.1804], ["O", 0.2164, 0.239, 0.2777], ["Be", 0.1483, 0.9028, 0.3142], ["Be", 0.5327, 0.2063, 0.1128], ["Be", 0.8851, 0.4038, 0.9393], ["O", 0.7469, 0.7819, 0.7741], ["Ga", 0.9594, 0.2298, 0.3112], ["Ga", 0.5146, 0.2586, 0.3163], ["O", 0.5796, 0.5565, 0.2913], ["Ga", 0.3056, 0.8786, 0.666], ["O", 0.897, 0.8648, 0.5791], ["O", 0.1668, 0.5001, 0.9048], ["O", 0.9682, 0.5031, 0.9967], ["O", 0.5705, 0.1387, 0.0058], ["O", 0.1595, 0.2314, 0.0187], ["Be", 0.3625, 0.5148, 0.7786], ["Ga", 0.3494, 0.1104, 0.6643], ["Be", 0.7502, 0.3464, 0.384], ["Ga", 0.2672, 0.2589, 0.4394]]}, "structure_after_r2scan": {"lattice_angstrom": [[11.639, 0.059, 0.069], [0.059, 11.735, -0.194], [0.069, -0.194, 11.299]], "sites_fractional": [["O", 0.5666, 0.3191, 0.1775], ["O", 0.1229, 0.9601, 0.048], ["O", 0.2206, 0.0129, 0.6393], ["Ga", 0.7272, 0.9294, 0.8358], ["O", 0.3999, 0.3479, 0.3936], ["Be", 0.9467, 0.1704, 0.5638], ["Be", 0.1277, 0.0239, 0.5154], ["O", 0.3787, 0.311, 0.9702], ["O", 0.9174, 0.243, 0.6822], ["O", 0.8815, 0.9141, 0.1257], ["O", 0.797, 0.4588, 0.4456], ["Be", 0.8383, 0.2041, 0.9754], ["Be", 0.0513, 0.7003, 0.2943], ["O", 0.0952, 0.1512, 0.8079], ["Be", 0.4234, 0.2913, 0.8308], ["Be", 0.1218, 0.8262, 0.8223], ["O", 0.9909, 0.258, 0.4662], ["Be", 0.4605, 0.6423, 0.3277], ["O", 0.8142, 0.3234, 0.0324], ["Ga", 0.766, 0.6135, 0.817], ["Be", 0.5489, 0.568, 0.6835], ["O", 0.7977, 0.1139, 0.5508], ["Ga", 0.517, 0.4582, 0.4489], ["O", 0.1849, 0.3583, 0.5521], ["O", 0.2596, 0.8323, 0.8077], ["Be", 0.3382, 0.8612, 0.9107], ["O", 0.7641, 0.6671, 0.4534], ["O", 0.0339, 0.1015, 0.25], ["Ga", 0.2983, 0.1738, 0.9601], ["O", 0.6065, 0.5906, 0.803], ["O", 0.1708, 0.6437, 0.0798], ["O", 0.7906, 0.6663, 0.9875], ["Be", 0.7388, 0.5433, 0.5423], ["O", 0.3004, 0.835, 0.0424], ["Ga", 0.5105, 0.8734, 0.4893], ["O", 0.0578, 0.9158, 0.7571], ["O", 0.3693, 0.1603, 0.8116], ["Ga", 0.1477, 0.3159, 0.163], ["Ga", 0.7038, 0.7847, 0.0576], ["Be", 0.0556, 0.4375, 0.9227], ["Ga", 0.6763, 0.365, 0.8996], ["Ga", 0.2429, 0.5838, 0.2055], ["Ga", 0.2932, 0.4402, 0.9821], ["O", 0.2486, 0.4374, 0.1409], ["O", 0.6207, 0.3331, 0.4166], ["Be", 0.0544, 0.1939, 0.94], ["Ga", 0.5148, 0.9898, 0.0214], ["O", 0.4049, 0.5725, 0.43], ["O", 0.3434, 0.3837, 0.7545], ["O", 0.1635, 0.6242, 0.3344], ["O", 0.7512, 0.2003, 0.8679], ["O", 0.552, 0.7152, 0.0432], ["O", 0.4557, 0.0008, 0.425], ["Be", 0.0117, 0.2466, 0.7713], ["O", 0.3828, 0.5523, 0.9148], ["Ga", 0.3449, 0.6425, 0.5622], ["O", 0.603, 0.4698, 0.0105], ["Be", 0.8515, 0.3551, 0.1696], ["O", 0.384, 0.7936, 0.5544], ["Be", 0.2483, 0.977, 0.0983], ["Ga", 0.6678, 0.6964, 0.3327], ["Ga", 0.5312, 0.5907, 0.9447], ["O", 0.9468, 0.6258, 0.2399], ["O", 0.6052, 0.5266, 0.5681], ["Ga", 0.876, 0.5852, 0.1013], ["O", 0.2453, 0.9865, 0.2469], ["O", 0.561, 0.2837, 0.8279], ["Be", 0.6126, 0.1608, 0.8735], ["O", 0.1974, 0.6556, 0.6093], ["O", 0.094, 0.8108, 0.23], ["O", 0.3821, 0.6583, 0.2151], ["Be", 0.9507, 0.9465, 0.6836], ["Be", 0.1663, 0.1115, 0.3024], ["O", 0.7938, 0.4547, 0.8493], ["O", 0.4874, 0.9148, 0.1653], ["Be", 0.8386, 0.8711, 0.2412], ["Ga", 0.8015, 0.1426, 0.7178], ["O", 0.4184, 0.5834, 0.6879], ["Ga", 0.4065, 0.01, 0.2772], ["O", 0.8051, 0.6063, 0.6544], ["Ga", 0.1094, 0.6168, 0.4892], ["O", 0.9963, 0.3438, 0.2004], ["Ga", 0.6325, 0.4581, 0.1688], ["O", 0.6165, 0.042, 0.794], ["Be", 0.0578, 0.37, 0.5047], ["Be", 0.9754, 0.8494, 0.453], ["Be", 0.2874, 0.3358, 0.6407], ["O", 0.9462, 0.1353, 0.0022], ["O", 0.5268, 0.7588, 0.3666], ["O", 0.7398, 0.7755, 0.216], ["O", 0.4763, 0.1416, 0.2279], ["Ga", 0.7882, 0.9662, 0.4989], ["O", 0.0165, 0.0574, 0.6022], ["O", 0.0858, 0.7382, 0.9152], ["O", 0.9935, 0.7133, 0.4322], ["O", 0.3552, 0.2333, 0.5787], ["O", 0.6719, 0.9189, 0.9902], ["Be", 0.5024, 0.9797, 0.7818], ["Ga", 0.8981, 0.5686, 0.3896], ["O", 0.0192, 0.4912, 0.4715], ["Be", 0.1009, 0.041, 0.7216], ["Ga", 0.7781, 0.7577, 0.6101], ["O", 0.4573, 0.912, 0.8877], ["Be", 0.1342, 0.6197, 0.9518], ["Ga", 0.1296, 0.7999, 0.0679], ["O", 0.8672, 0.9076, 0.3692], ["Ga", 0.4243, 0.7754, 0.1247], ["O", 0.8081, 0.2782, 0.2823], ["Ga", 0.9857, 0.0239, 0.1079], ["O", 0.0991, 0.9116, 0.4384], ["O", 0.6644, 0.8732, 0.5439], ["O", 0.3424, 0.0537, 0.0439], ["O", 0.8477, 0.0014, 0.7661], ["O", 0.9971, 0.326, 0.8836], ["O", 0.4397, 0.9745, 0.6648], ["O", 0.1919, 0.1133, 0.4383], ["O", 0.7877, 0.4811, 0.1852], ["O", 0.2166, 0.2364, 0.277], ["Be", 0.1474, 0.902, 0.3123], ["Be", 0.5305, 0.2057, 0.1165], ["Be", 0.884, 0.4028, 0.9378], ["O", 0.7414, 0.7829, 0.7744], ["Ga", 0.957, 0.2311, 0.3107], ["Ga", 0.5145, 0.2623, 0.323], ["O", 0.581, 0.5582, 0.2917], ["Ga", 0.3045, 0.8804, 0.6639], ["O", 0.8952, 0.865, 0.5814], ["O", 0.167, 0.4966, 0.8997], ["O", 0.9633, 0.5024, 0.9945], ["O", 0.5663, 0.1366, 0.0065], ["O", 0.1592, 0.2313, 0.0204], ["Be", 0.3637, 0.5105, 0.7811], ["Ga", 0.3496, 0.1067, 0.6582], ["Be", 0.7505, 0.35, 0.387], ["Ga", 0.2651, 0.2571, 0.4388]]}, "run_times": ["r²SCAN and HSE06 on the channel's crystal in our DFT code (8 atoms): 8 s on 16 vCPUs (Intel Xeon).", "melt, quench and vibrations of the glass with PET-MAD, 6 runs (135 atoms): 3,420 to 3,479 s each on 4 vCPUs (AMD EPYC).", "r²SCAN relaxation of the glass in our DFT code, 6 runs (135 atoms): 154 to 451 s each on 16 vCPUs (AMD EPYC).", "levels of the glass in our DFT code, once with HSE06 and twice with dielectric-dependent PBE0, 6 runs (135 atoms): 289 to 646 s each on 16 vCPUs (AMD EPYC, Intel Xeon).", "melt and quench of the insulator on the channel with PET-MAD, 10 runs (306 atoms): 882 to 3,652 s each on 16 vCPUs (AMD EPYC, Intel Xeon).", "r²SCAN relaxation of the stack in our DFT code, 10 runs (402 atoms): 173 to 358 s each on 16 vCPUs (AMD EPYC, Intel Xeon)."]}